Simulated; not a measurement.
{"material": "amorphous SiO₂/largely crystalline HfO₂ with an oxide layer of 50% Be and 50% Mg, at 10.9×10¹⁴ cations/cm²", "family": "thinner and thicker dipole layers between amorphous silica and largely crystalline hafnia", "design": {"dopant": "Be", "codopant": "Mg", "share": 50, "cations": 12}, "added_cations_1e14_per_cm2": {"Be": 5.44, "Mg": 5.44}, "method": "Learned potentials made this structure. NEP89 quenched the two films, and PET-MAD relaxed them, and then, with every mass set to 25 u, melted the middle of the stack at 5000 K, held it at 3200 K for 4.5 ps, cooled it to 1400 K in 9 ps and then to 100 K, and relaxed it. r²SCAN at 500 eV (PAW, Γ point, dipole correction) then relaxed it for up to 12 steps, towards 0.12 eV/Å. Atoms tagged 0 stayed where the potentials put them, and those tagged 2 moved as one body. The undoped stacks' and crystalline oxides' values were calculated beforehand in the DFT code, with the same PAW files. A threshold shift is the vacuum step of a blank, which is the same stack with a layer of HfO₂, less this stack's. The blank's layer has as many cations as this one. What HSE06 adds to the blank is taken from a blank with eight. No cell was tested for whether bonds still join the silica to the hafnia.", "check_against_measurements": "At this dose the method failed its check. With La, Al and Y, mean shifts from the blank were 0.37 V off, where predicting no shift gives 0.29, though the three came out in the measured order. From the stack with no layer, which wasn't the check's zero, they were 0.20 V off. The measured values were interpolated or scaled from other doses, and the other elements and quantities are unchecked at this one. No measured shift was compared for Be. Measured with Mg alone, in other stacks: −0.2 V (Ritzenthaler et al., ICICDT 2015) and −0.5 V (Sato et al., VLSI Symposium 2008), both at unknown doses.", "limits": "There is no silicon channel, gate metal or fixed charge, and the layer was put at the interface by hand. The potentials have no explicit long-range electrostatics. PET-MAD's energies favour large dipoles more than r²SCAN's do, so it probably exaggerates differences between layers. The slab's free faces can set its gap. The melt's height is fixed by an assumed volume for each oxide, which the added thickness mostly repeats.", "note": "This is one small glass. Its step scatters from glass to glass by 0.6 to 1.2 V, depending on the layer, so only the mean of many is a prediction. A state's shares are as the DFT code divides it among the atoms, and another division would give other shares.", "zero_of_the_shifts": "The blank only adds HfO₂ to HfO₂, which should shift nothing, yet its vacuum step lies 0.41 ± 0.05 V from that of the stack with no layer, for an unknown cause. So the zero of these shifts is unsure by about that much, and those from the blank were mostly more negative than the measured ones. This layer's mean shift is negative from the blank and positive from the stack with no layer, so the calculation doesn't show which way it moves a threshold.", "threshold_shift_of_all_cells_V": {"mean": -0.399, "standard_error": 0.084, "cells": 128, "mean_from_the_stack_with_no_layer": 0.011}, "r2SCAN": {"vacuum_step_hafnia_less_silica_eV": 0.459, "slab_gap_eV": 3.602, "highest_filled_state_shares": {"O": 0.95, "Si": 0.0, "Hf": 0.05, "Mg": 0.0, "Be": 0.0}, "lowest_empty_state_shares": {"O": 0.67, "Si": 0.3, "Hf": 0.01, "Mg": 0.01, "Be": 0.02}, "threshold_shift_V": -2.329, "largest_force_left_eV_per_angstrom": 0.061, "dopants": {"Be": {"effective_coordination_number": 3.36, "oxygen_bond_angstrom": 1.605, "share_of_its_oxygens_on_Si": 0.29, "share_of_its_oxygens_on_Hf": 0.59}, "Mg": {"effective_coordination_number": 4.51, "oxygen_bond_angstrom": 2.053, "share_of_its_oxygens_on_Si": 0.32, "share_of_its_oxygens_on_Hf": 0.75}}, "Si_O_Si_bridges": 42, "oxygens_on_one_Si": 11, "O_O_bonds": 0}, "structure_from_the_learned_potentials": {"cell_angstrom": [10.5, 10.5, 28.0], "elements": "O Si Si O Si Si O O O O O O O O Si Si O Si O O Si O Si O O O O O O O O O Si Si Si Si O Si O O O O O O O O O Si Si Si O O Si O Si Si Si O O Si O Si O O O O O O O O Si O O O O Hf O Hf Hf O O Hf O O Hf O O O O O O O O O Hf O O O O Hf Hf O Hf Hf Hf O O Hf O Hf O O Hf Hf Hf O Hf O Hf Hf O Hf O O O O O O O O O O O O Hf O O Hf O O Hf Hf O O Mg Mg Be O O Mg O Mg Mg Be Be O Be O O O O Be Mg Be O O O O", "tags": "001111010100100111101010100001111000001110011111100001000101111000001001212112212111211222221112121212211222212222211212111111122121111222211212111111111111111111111111", "positions_angstrom": [[3.792, 8.636, 7.54], [7.759, 6.128, 5.806], [8.872, 0.898, 8.687], [4.984, 9.554, 12.16], [10.309, 8.825, 8.661], [1.186, 9.375, 11.478], [2.529, 9.743, 5.61], [4.104, 5.21, 9.738], [0.84, 8.974, 7.414], [9.707, 7.346, 8.894], [9.82, 1.981, 7.942], [0.315, 0.647, 5.922], [1.382, 0.489, 11.982], [5.934, 2.507, 5.516], [5.158, 8.145, 8.281], [3.308, 4.067, 13.344], [8.334, 3.537, 11.67], [3.15, 1.1, 9.0], [4.185, 4.239, 14.698], [5.305, 6.587, 7.898], [9.652, 3.579, 12.632], [7.894, 6.068, 7.418], [4.798, 5.441, 11.225], [7.062, 10.428, 5.47], [6.283, 0.482, 10.141], [6.581, 5.103, 5.358], [7.075, 1.338, 7.668], [5.059, 8.904, 5.233], [7.426, 7.683, 5.398], [5.0, 8.312, 9.857], [0.579, 9.406, 9.963], [8.719, 1.033, 10.23], [7.486, 4.157, 10.453], [0.003, 4.905, 5.945], [1.467, 10.311, 6.695], [2.9, 5.617, 5.74], [6.392, 8.9, 7.538], [5.436, 4.038, 5.824], [4.213, 4.125, 12.017], [4.48, 6.722, 12.07], [6.625, 3.033, 9.591], [0.161, 3.307, 5.792], [8.515, 2.015, 5.619], [6.412, 5.233, 10.988], [0.18, 8.516, 12.378], [9.475, 2.33, 13.63], [2.474, 2.143, 10.121], [9.662, 1.17, 14.712], [6.057, 1.603, 9.04], [7.073, 1.446, 6.05], [10.377, 5.223, 7.544], [4.625, 1.343, 8.248], [3.629, 8.592, 5.904], [8.636, 4.922, 9.574], [6.535, 8.962, 5.899], [9.963, 1.967, 6.322], [4.356, 5.309, 8.163], [2.644, 2.442, 12.989], [9.2, 5.596, 5.224], [1.705, 2.073, 11.578], [3.423, 10.344, 9.938], [4.114, 9.225, 10.86], [9.102, 9.876, 8.233], [1.372, 5.433, 5.272], [4.016, 4.548, 5.152], [2.956, 5.472, 7.365], [5.168, 4.098, 7.439], [2.117, 0.875, 7.769], [9.73, 4.962, 13.474], [3.246, 7.139, 5.332], [9.157, 5.873, 8.397], [0.643, 1.526, 15.455], [4.228, 7.342, 22.848], [9.66, 4.034, 17.017], [0.73, 10.156, 22.803], [5.931, 9.707, 18.317], [4.522, 0.737, 18.394], [0.73, 3.536, 21.313], [4.23, 8.788, 21.326], [0.683, 3.824, 19.167], [5.982, 4.951, 20.831], [0.726, 2.754, 17.483], [4.836, 9.145, 16.61], [2.218, 9.158, 16.951], [4.229, 3.535, 21.315], [9.854, 9.266, 17.064], [3.671, 1.654, 15.73], [5.982, 10.201, 20.841], [0.729, 4.901, 22.788], [7.727, 10.155, 22.802], [7.732, 4.902, 22.788], [2.48, 4.95, 20.832], [7.772, 3.663, 19.051], [0.762, 9.236, 19.168], [2.676, 10.061, 18.69], [7.727, 2.098, 22.844], [0.51, 6.441, 18.991], [7.727, 7.342, 22.846], [5.86, 3.127, 17.321], [5.978, 6.197, 22.418], [5.704, 7.413, 15.887], [4.227, 2.096, 22.846], [0.73, 8.789, 21.328], [2.41, 0.943, 14.557], [7.924, 2.442, 17.206], [2.48, 2.421, 21.03], [9.48, 7.675, 21.036], [7.729, 8.788, 21.327], [9.478, 10.201, 20.846], [6.04, 4.781, 18.68], [5.978, 7.674, 21.035], [2.479, 10.202, 20.843], [9.479, 6.196, 22.418], [9.478, 0.954, 22.427], [2.479, 6.197, 22.418], [2.126, 1.47, 18.181], [9.423, 5.27, 18.704], [0.729, 2.098, 22.842], [9.305, 10.221, 18.689], [5.979, 0.95, 22.425], [5.38, 5.75, 16.996], [0.708, 7.654, 17.372], [9.718, 1.596, 18.132], [7.819, 8.812, 19.179], [8.844, 7.86, 13.98], [7.358, 0.634, 18.137], [7.788, 9.706, 12.152], [9.478, 2.422, 21.032], [4.233, 10.154, 22.8], [4.244, 8.855, 19.238], [4.23, 4.901, 22.788], [2.516, 6.523, 17.476], [2.37, 3.881, 16.87], [7.172, 8.385, 16.889], [2.63, 5.672, 15.692], [9.48, 4.95, 20.83], [5.977, 2.422, 21.032], [7.728, 3.537, 21.313], [2.48, 7.676, 21.036], [4.152, 3.925, 19.122], [3.937, 2.459, 17.583], [2.479, 0.952, 22.426], [3.04, 9.631, 14.448], [0.729, 7.342, 22.847], [3.99, 8.136, 13.325], [8.827, 5.107, 15.418], [6.417, 9.243, 12.728], [7.655, 3.549, 15.586], [3.778, 7.292, 15.136], [0.082, 6.798, 13.633], [8.472, 0.983, 15.778], [2.212, 5.26, 18.927], [8.628, 9.26, 15.58], [9.219, 9.137, 13.014], [7.455, 7.268, 14.007], [2.097, 5.073, 13.652], [7.592, 0.206, 10.975], [9.261, 6.724, 17.189], [6.256, 8.302, 13.976], [0.482, 3.123, 11.693], [2.68, 8.666, 11.552], [3.386, 8.92, 15.899], [5.964, 4.384, 15.494], [7.992, 7.499, 17.968], [7.503, 6.203, 18.777], [0.893, 6.712, 15.457], [7.05, 6.1, 14.91], [9.751, 10.213, 14.069]]}, "structure_after_r2SCAN": {"cell_angstrom": [10.5, 10.5, 28.0], "elements": "O Si Si O Si Si O O O O O O O O Si Si O Si O O Si O Si O O O O O O O O O Si Si Si Si O Si O O O O O O O O O Si Si Si O O Si O Si Si Si O O Si O Si O O O O O O O O Si O O O O Hf O Hf Hf O O Hf O O Hf O O O O O O O O O Hf O O O O Hf Hf O Hf Hf Hf O O Hf O Hf O O Hf Hf Hf O Hf O Hf Hf O Hf O O O O O O O O O O O O Hf O O Hf O O Hf Hf O O Mg Mg Be O O Mg O Mg Mg Be Be O Be O O O O Be Mg Be O O O O", "tags": "001111010100100111101010100001111000001110011111100001000101111000001001212112212111211222221112121212211222212222211212111111122121111222211212111111111111111111111111", "positions_angstrom": [[3.792, 8.636, 7.54], [7.759, 6.128, 5.806], [8.857, 0.876, 8.656], [4.886, 9.452, 12.147], [10.267, 8.83, 8.615], [1.112, 9.192, 11.4], [2.529, 9.743, 5.61], [4.06, 5.122, 9.704], [0.84, 8.974, 7.414], [9.685, 7.351, 8.871], [9.82, 1.981, 7.942], [0.315, 0.647, 5.922], [1.337, 0.293, 11.962], [5.934, 2.507, 5.516], [5.158, 8.145, 8.281], [3.173, 3.871, 13.164], [8.205, 3.37, 11.563], [3.156, 1.061, 8.989], [3.965, 3.974, 14.561], [5.305, 6.587, 7.898], [9.506, 3.241, 12.525], [7.894, 6.068, 7.418], [4.749, 5.303, 11.187], [7.062, 10.428, 5.47], [6.25, 0.457, 10.128], [6.581, 5.103, 5.358], [7.075, 1.338, 7.668], [5.059, 8.904, 5.233], [7.426, 7.683, 5.398], [5.017, 8.274, 9.85], [0.509, 9.437, 9.907], [8.69, 0.919, 10.198], [7.441, 4.128, 10.394], [0.003, 4.905, 5.945], [1.467, 10.311, 6.695], [2.9, 5.617, 5.74], [6.392, 8.9, 7.538], [5.436, 4.038, 5.824], [4.204, 3.946, 11.924], [4.375, 6.585, 11.983], [6.589, 3.036, 9.505], [0.161, 3.307, 5.792], [8.515, 2.015, 5.619], [6.371, 5.191, 10.945], [0.115, 8.215, 12.174], [9.257, 1.882, 13.342], [2.413, 2.048, 10.089], [9.474, 0.77, 14.479], [6.046, 1.584, 9.039], [7.073, 1.446, 6.05], [10.377, 5.223, 7.544], [4.625, 1.343, 8.248], [3.629, 8.592, 5.904], [8.619, 4.924, 9.573], [6.535, 8.962, 5.899], [9.963, 1.967, 6.322], [4.356, 5.309, 8.163], [2.528, 2.273, 12.852], [9.2, 5.596, 5.224], [1.598, 1.889, 11.498], [3.431, 10.287, 9.89], [4.06, 9.148, 10.821], [9.077, 9.873, 8.128], [1.372, 5.433, 5.272], [4.016, 4.548, 5.152], [2.956, 5.472, 7.365], [5.168, 4.098, 7.439], [2.117, 0.875, 7.769], [9.637, 4.562, 13.427], [3.246, 7.139, 5.332], [9.157, 5.873, 8.397], [0.431, 1.204, 15.212], [3.976, 6.874, 22.585], [9.425, 3.618, 16.779], [0.479, 9.688, 22.54], [5.697, 9.303, 18.098], [4.284, 0.334, 18.168], [0.478, 3.068, 21.05], [3.979, 8.32, 21.063], [0.432, 3.373, 18.925], [5.73, 4.483, 20.569], [0.495, 2.348, 17.235], [4.638, 8.792, 16.365], [1.997, 8.764, 16.723], [3.978, 3.068, 21.052], [9.616, 8.862, 16.812], [3.5, 1.325, 15.452], [5.73, 9.733, 20.579], [0.478, 4.434, 22.525], [7.476, 9.688, 22.54], [7.48, 4.435, 22.525], [2.228, 4.482, 20.569], [7.529, 3.227, 18.786], [0.516, 8.787, 18.909], [2.447, 9.66, 18.454], [7.476, 1.63, 22.581], [0.283, 5.985, 18.745], [7.476, 6.875, 22.584], [5.635, 2.727, 17.051], [5.727, 5.73, 22.155], [5.516, 7.037, 15.658], [3.976, 1.628, 22.583], [0.478, 8.322, 21.066], [2.204, 0.626, 14.322], [7.695, 2.028, 16.941], [2.229, 1.953, 20.768], [9.228, 7.207, 20.774], [7.478, 8.321, 21.064], [9.227, 9.734, 20.584], [5.807, 4.357, 18.434], [5.727, 7.207, 20.772], [2.227, 9.734, 20.581], [9.227, 5.729, 22.155], [9.226, 0.486, 22.164], [2.228, 5.73, 22.155], [1.897, 1.055, 17.891], [9.187, 4.835, 18.468], [0.478, 1.63, 22.58], [9.066, 9.805, 18.44], [5.727, 0.483, 22.162], [5.166, 5.372, 16.756], [0.477, 7.267, 17.182], [9.485, 1.169, 17.858], [7.586, 8.377, 18.923], [8.716, 7.447, 13.687], [7.127, 0.215, 17.864], [7.703, 9.454, 11.99], [9.227, 1.955, 20.77], [3.982, 9.686, 22.537], [4.001, 8.428, 18.972], [3.979, 4.434, 22.526], [2.337, 6.164, 17.307], [2.129, 3.513, 16.657], [6.965, 7.972, 16.654], [2.46, 5.346, 15.544], [9.229, 4.482, 20.568], [5.726, 1.954, 20.769], [7.477, 3.069, 21.051], [2.228, 7.208, 20.773], [3.918, 3.493, 18.859], [3.714, 2.048, 17.338], [2.228, 0.485, 22.163], [2.803, 9.315, 14.256], [0.478, 6.874, 22.584], [3.846, 7.944, 13.213], [8.62, 4.759, 15.247], [6.334, 9.024, 12.617], [7.457, 3.161, 15.327], [3.58, 6.985, 14.935], [0.008, 6.398, 13.446], [8.246, 0.579, 15.494], [1.977, 4.806, 18.673], [8.388, 8.865, 15.34], [9.118, 8.762, 12.811], [7.299, 6.907, 13.767], [1.971, 4.905, 13.368], [7.553, 0.067, 10.921], [9.027, 6.31, 16.952], [6.178, 8.027, 13.808], [0.323, 2.861, 11.553], [2.615, 8.523, 11.384], [3.18, 8.564, 15.7], [5.775, 4.011, 15.273], [7.764, 7.078, 17.737], [7.271, 5.772, 18.529], [0.714, 6.341, 15.288], [6.847, 5.729, 14.635], [9.65, 9.804, 13.88]]}, "run_times": ["melt and quench of 2 cells with the learned potential PET-MAD, 64 runs (168 atoms): 2,767 to 6,503 s each on 4 vCPUs (AMD EPYC, Intel Xeon).", "r²SCAN relaxation, 128 runs (168 atoms): 121 to 727 s each on 16 vCPUs (AMD EPYC, Intel Xeon).", "HSE06 single point, 4 runs (168 atoms): 395 to 955 s each on 16 vCPUs (AMD EPYC, Intel Xeon)."]}